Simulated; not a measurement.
{"formula": "Y3Ag3ZrTe8", "space_group": "R-3m", "property": "band gap under pressure", "method": {"name": "r²SCAN+rVV10, from cells of slightly less and more volume with the shape and atoms relaxed, at 0 K", "program": "dft", "known_error": "In our tests of r²SCAN on nine mostly stiff crystals without moments, the gap's dE/d ln V was on average 1.0 eV from the measured one and its dE/dP 7 meV per GPa, though a soft crystal's error per GPa can be many times that."}, "notes": ["The slopes leave out spin–orbit coupling, which can change them.", "The remaining notes are on the crystal's structure and ground state.", "r²SCAN+rVV10 puts Cu's and Ag's filled d levels too high, so such a compound's gap is typically 0.6 to 1.1 eV too narrow, and can close.", "With spin–orbit coupling a gap in r²SCAN+rVV10 is usually too narrow, so it needn't be nearer the real one than the gap without."], "values": {"gap_slope_with_pressure_meV_per_GPa": -56.2, "gap_slope_with_log_volume_eV": 2.64, "least_direct_gap_slope_with_log_volume_eV": 2.3, "hydrostatic_bulk_modulus_GPa": 47.1}, "structure": {"cell": {"a": 8.616, "c": 21.084}, "sites": [["Ag", "9d", 0.5, 0, 0.5], ["Y", "9e", 0.5, 0, 0], ["Zr", "3a", 0, 0, 0], ["Te", "6c", 0, 0, 0.2474], ["Te", "18h", 0.1605, 0.8395, 0.082]], "relaxed_in": "r²SCAN+rVV10", "starting_structure": "a calculated one from the Alexandria database"}, "ground_state": {"method": "r²SCAN+rVV10", "program": "dft", "energy_above_hull_meV_per_atom": 72, "band_gap_eV": 0.58, "band_gap_with_spin_orbit_eV": 0.33, "magnetic_order": "none"}, "notes_on_the_results": {"notes": ["With 2% less and more volume (steps of 0.02 in ln V), and the shape and atoms relaxed, the pressure changes by +0.99 and −0.89 GPa, which is a bulk modulus of 47.1 GPa. Each 1% of volume changes a by 0.29% and c by 0.42%.", "The r²SCAN+rVV10 gap changes by −53 meV when squeezed and by +53 meV when stretched, so dE/d ln V is 2.64 eV and dE/dP is −56.2 meV per GPa.", "The least direct gap changes by −45 meV when squeezed and by +46 meV when stretched, so its dE/d ln V is 2.30 eV and its dE/dP is −48.8 meV per GPa."]}, "run_times": {"this_property": ["r²SCAN+rVV10 relaxation in a fixed cell, 5 runs (15 atoms, 108 k-points): from 8 s to 15 s (both of those: 3 steps) on 16 vCPUs, summing to 60 s.", "r²SCAN+rVV10 single point with band energies, 3 runs (15 atoms, 4×4×4 k-mesh, bands at 25 k-points): 5 to 11 s each on 16 vCPUs, summing to 21 s.", "Together these used 22 vCPU-minutes."]}}